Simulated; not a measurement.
{"formula": "ScZn2Si", "space_group": "P4/mmm", "property": "plasma frequency and Fermi velocity", "method": {"name": "r²SCAN", "program": "The DFT code and BoltzTraP2 26.3.1", "known_error": "In our tests on 28 metals, its plasma frequencies missed the measured ones by 13% in the median and were mostly too high, most of all in the magnets Fe and FeSn, at 1.7 and 2.6 times the measured."}, "notes": ["BoltzTraP2 interpolated the bands from 294 irreducible k-points. The sums over the Fermi surface are at 300 K, without spin–orbit coupling. The plasma frequency is Drude's, unscreened. All electrons are taken to have one mean free path λ, which isn't calculated. Correlations that make electrons heavier are left out."], "structure": {"cell": {"a": 3.899, "c": 4.122}, "sites": [["Sc", "1a", 0, 0, 0], ["Zn", "2e", 0, 0.5, 0.5], ["Si", "1c", 0.5, 0.5, 0]], "relaxed_in": "r²SCAN", "starting_structure": "a calculated one from the Alexandria database"}, "values": {"plasma_frequency_eV": 5.98, "rms_fermi_velocity_1e5_m_per_s": 9.23, "resistivity_times_mean_free_path_1e-16_ohm_m2": 13.2, "lowest_plasma_frequency_eV": 5.23, "highest_plasma_frequency_eV": 6.33, "resistivity_times_mean_free_path_along_best_axis_1e-16_ohm_m2": 12.1, "resistivity_times_mean_free_path_along_worst_axis_1e-16_ohm_m2": 16.0}, "ground_state": {"method": "r²SCAN", "program": "dft", "energy_above_hull_meV_per_atom": 60, "magnetic_order": "none"}, "notes_on_the_results": {"notes": ["The plasma frequency is 6.33 eV in the ab plane and 5.23 along c, with a root mean square of 5.98. On their own k-mesh, these sums have 0.25 states per eV and atom at the Fermi level.", "The resistivity times λ is 12.1 × 10⁻¹⁶ Ω m² in the ab plane and 16.0 along c, with a harmonic mean of 13.2."]}, "run_times": {"this_property": ["r²SCAN single point with band energies, 3 runs (4 atoms, 686 k-points): from 7 s (bands at 120 k-points) to 11 s (bands at 320 k-points) on 4 vCPUs (AMD EPYC), summing to 27 s.", "BoltzTraP2, band interpolation and Boltzmann transport, 2 runs (4 atoms, 3 bands): 7 s (120 irreducible k-points) and 8 s (294 irreducible k-points) on 4 vCPUs (Intel Xeon).", "Together these used 2.8 vCPU-minutes."]}}